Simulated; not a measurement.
{"formula": "Ni2NbSn", "space_group": "Fm-3m", "property": "relaxed structure and ground state", "method": {"name": "r²SCAN0", "program": "dft", "in_general": "The crystal is relaxed with density functional theory in a plane-wave PAW code, using r²SCAN0, a hybrid of r²SCAN with a quarter of exact exchange, with spin. DFT starts from a learned potential's guess (PET-MAD or PET-OMat) where that lies near the starting structure, and from the starting structure too where the guess goes far. A few collinear magnetic orders are tried wherever a moment survives, and the relaxation keeps the starting symmetry unless such an order lowers it. All this is at 0 K, for perfectly ordered crystals, without zero-point energy, spin–orbit coupling, a Hubbard U or long-range dispersion forces. Here r²SCAN relaxes each crystal first and searches its magnetic orders. r²SCAN0 then relaxes it again on a coarser k-mesh, and its energy is corrected to the usual mesh by the change that r²SCAN shows between the two. In HSE06, where we tested it, that leaves an error of about 2 meV per atom in an insulator, and up to 20 in a metal. Where both functionals give a crystal no moments and a gap of over 0.15 eV, and r²SCAN shows that the coarser mesh displaces its structure, that is corrected in the same way.", "caveats": ["Elemental Ni's magnetic order and energy are in doubt, since its d orbitals have several states. In our tests in HSE06, a ferromagnet of lower symmetry lay 0.05 eV per atom below the cubic one that was compared."]}, "notes": ["r²SCAN0 began from r²SCAN's result, and ran on a coarser k-mesh. Its energy is corrected to the usual mesh by the change that r²SCAN shows between the two, which in a metal leaves it uncertain by 5 to 20 meV per atom.", "Elemental Ni's magnetic order and energy are in doubt, since its d orbitals have several states. In our tests in HSE06, a ferromagnet of lower symmetry lay 0.05 eV per atom below the cubic one that was compared."], "values": {"volume_Å3_per_atom": 14.21, "density_g_per_cm3": 9.61, "formation_energy_eV_per_atom": -0.212, "band_gap_eV": 0.0, "magnetic_order": "none"}, "structure": {"cell": {"a": 6.104}, "sites": [["Ni", "8c", 0.25, 0.25, 0.25], ["Nb", "4a", 0, 0, 0], ["Sn", "4b", 0.5, 0.5, 0.5]], "relaxed_in": "r²SCAN0", "starting_structure": "a measured one from the Crystallography Open Database", "before_relaxation": {"space_group": "Fm-3m", "cell": {"a": 6.179}, "sites": [["Ni", "8c", 0.25, 0.25, 0.25], ["Nb", "4a", 0, 0, 0], ["Sn", "4b", 0.5, 0.5, 0.5]]}}, "measured": ["Measured at an unlisted temperature: a = 6.179 Å (Wernick et al., Materials Letters 2, 90, 1983; COD 1539316). The relaxed volume is 3.6% smaller."], "notes_on_the_results": {"notes": ["Relaxed Ni₂NbSn: space group Fm-3m, 4 atoms in the primitive cell, 14.21 Å³ per atom, 9.61 g/cm³", "Neighbours: Ni has 4 Sn at 2.64 Å, 4 Nb at 2.64 Å and 6 Ni at 3.05 Å. Nb has 8 Ni at 2.64 Å and 6 Sn at 3.05 Å. Sn has 8 Ni at 2.64 Å and 6 Nb at 3.05 Å.", "Formation energy: −0.212 eV per atom, from fcc Ni (space group Fm-3m, antiferromagnetic in the lowest state that our search found in r²SCAN0, unlike the real metal), bcc Nb (space group Im-3m) and grey Sn (space group Fd-3m).", "Magnetism: no moments. No lower state with moments came from a search in r²SCAN, or from a start with high spins in r²SCAN0.", "r²SCAN had relaxed the crystal to 14.53 Å³ per atom.", "Band gap (r²SCAN0): none, so it is a metal."]}, "run_times": {"this_calculation": ["r²SCAN single point, 9 runs: from 4 s (4 atoms, 8×8×8 k-mesh, spin-polarised, light settings) to 11 s (8 atoms, 256 k-points, spin-polarised, light settings) on 4 vCPUs (Intel Xeon), summing to 64 s.", "r²SCAN relaxation, 2 runs (4 atoms): 8 s (9×9×9 k-mesh, 5 steps) and 17 s (15×15×15 k-mesh, 4 steps) on 4 vCPUs (Intel Xeon).", "r²SCAN0 single point, 3 runs (4 atoms, 7×7×7 k-mesh): from 34 s to 70 s (spin-polarised) on 16 vCPUs, summing to 2.4 min.", "r²SCAN0 relaxation (4 atoms, 7×7×7 k-mesh, 5 steps): 75 s on 16 vCPUs (AMD EPYC).", "Together these used 64 vCPU-minutes."]}}